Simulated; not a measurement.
{"formula": "Cu2ZnGeTeS3", "space_group": "Cm", "property": "spin–orbit splittings at the band edges", "method": {"name": "r²SCAN with spin–orbit coupling", "program": "dft", "known_error": "In our tests on 11 semiconductors with no atom heavier than tellurium, r²SCAN's split-off energies were typically 5% under the measured ones (in Carrier and Wei, arXiv:cond-mat/0403409), while its gaps are usually too narrow, and its spin splittings have had only one test against measurement (Sakano et al., arXiv:1205.3005)."}, "notes": ["The bands, and so the gap, were made self-consistent with spin–orbit coupling, with no atom moved.", "Coordinates of k are in the reciprocal axes of the conventional cell.", "The remaining notes are on the crystal's structure and ground state.", "The ground state's two gaps alone don't show whether spin–orbit coupling has inverted the bands.", "r²SCAN puts Cu's and Ag's filled d levels too high, so such a compound's gap is typically 0.6 to 1.1 eV too narrow, and can close."], "caution": "Some of these results are doubtful; see the notes after them.", "structure": {"cell": {"a": 7.785, "b": 7.657, "c": 6.694, "beta": 124.89}, "sites": [["Cu", "4b", 0, 0.2198, 0], ["Zn", "2a", 0.4911, 0, 0.457], ["Ge", "2a", 0.9678, 0, 0.4671], ["Te", "2a", 0.3682, 0, 0.7469], ["S", "2a", 0.8589, 0, 0.7168], ["S", "4b", 0.3564, 0.2598, 0.2177]], "relaxed_in": "r²SCAN", "starting_structure": "a calculated one from the Open Quantum Materials Database"}, "values": {"r²SCAN_gap_without_the_coupling_eV": 0.44, "r²SCAN_gap_with_the_coupling_eV": 0.43, "valence_top_at": "near k = (0.01, 0, −0.01)", "conduction_bottom_at": "near k = (0.01, 0, −0.01)", "valence_spin_splitting_meV": 5, "valence_spin_splitting_coefficient_α_eV_Å": 0.42, "conduction_spin_splitting_meV": 11, "conduction_spin_splitting_coefficient_α_eV_Å": 0.55}, "ground_state": {"method": "r²SCAN", "program": "dft", "energy_above_hull_meV_per_atom": 52, "magnetic_order": "none"}, "notes_on_the_results": {"notes": ["r²SCAN's gap with the coupling, 0.43 eV, is well under HSE06's with spin–orbit coupling, 1.11, which can make the spin splittings many times too large.", "Without the coupling, neither edge is a threefold level that lies clear of the other bands, so no split-off energy is given.", "Spins at the valence edge: the band's two branches lie 5.5 meV apart. The edge lies 0.034 Å⁻¹ from Γ, where time reversal makes them meet, and 1.2 meV higher than the band there. Near Γ they part by 2αk, with a linear coefficient α of 0.42 eV Å along [0 1 0], 0.14 roughly along [1 0 −3], and next to nothing at right angles to both. The spins keep mostly to one axis, roughly along [1 0 3]. Their component along it makes up 91% of their squared length, with each direction of k weighted by its splitting squared. By the same measure, Rashba's pattern makes up 73%.", "Spins at the conduction edge: the band's two branches lie 11 meV apart. The edge lies 0.010 Å⁻¹ from Γ, where time reversal makes them meet, and 2.4 meV lower than the band there. Near Γ they part by 2αk, with a linear coefficient α of 0.55 eV Å roughly across [1 0 1] and next to nothing along it. The spins circle round the point at right angles to k, in Rashba's pattern. Their component along any one axis makes up at most 53% of their squared length, with each direction of k weighted by its splitting squared. By the same measure, Rashba's pattern makes up 97%."]}, "run_times": {"this_property": ["r²SCAN+SOC single point with band energies (8 atoms, 100 k-points, with a search for the band edges over many further k-points): 20 s on 16 vCPUs (AMD EPYC)."]}}